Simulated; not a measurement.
{"case": "Fe as an interstitial at the interface of SiO₂ on Si(110), abrupt model", "method": "The results below are calculated by density functional theory, and not measured. Each follows the name of its functional. The learned potential PET-MAD relaxed 251 starting structures. From its lowest, the roomiest holes, forms found in other regions and displacements of the best, r²SCAN in our DFT code (PAW, 500 eV, Gaussian smearing of 0.1 eV) relaxed 48 to 0.02 eV/Å on a shifted 3×3 k-mesh, and gave the listed sites' values on 6×5. The slab has a dipole correction. Its two ends are held, at the distance that PET-MAD's relaxation or else the clean cell gave, unless r²SCAN's stress across it was over 0.3 GPa and so reset that. HSE06, also in our DFT code, ran on the whole cell at r²SCAN's structures. Its value is its difference from r²SCAN on 3×3, added to r²SCAN's. Taking that on 2×2 instead moves the energies and shifts that are given by up to 0.01 eV. For the lower density, only each region's lowest site, and any undistorted rival of a distorted one, were relaxed again by r²SCAN in a wider cell, with spin where they had it and values on 3×3. The meshes leave a change of under about 0.03 eV between the densities unresolved. A site has spin only where a moment is given, but HSE06 also allows it on the others that have no wide gap. Nothing has spin–orbit coupling.", "check_against_measurements": "This method failed its check against measurements: at Si/SiO₂, r²SCAN missed six segregation energies from silicon's interior by 0.46 eV (root mean square), binding all five donors and acceptors 0.4 to 0.5 eV too weakly, and HSE06 did no better. Four energies that involve the oxide's interior put the dopant 2.5 to 4.6 eV too high there, and five potential steps missed measured changes in the band offset, mostly at unknown densities of dopant, by 1.06 eV, against 0.64 eV for guessing no change. No measurement tested the offsets themselves, which site is lowest, or any interface but SiO₂ on Si and on SiC.", "numerical_checks": "In 13 cases at insulators, r²SCAN single points in VASP came within 0.06 eV of our DFT code's for one segregation energy each and any shift, and a finer k-mesh moved those by up to 0.03 eV. A longer search found one lower site for that energy, of N by 0.18 eV, and a form of Se in Si that only a dense sheet can take.", "limits": "This is one ordered interface at 0 K, with one dopant atom in each cell. It has no steps, dislocations, vacancies, clusters or second phases, which can dominate a real sample, and nothing tests whether so much of the dopant would dissolve.", "interface": "Calculated figures here are r²SCAN's, unless another method is named. The slab has 30 Å of Si(110), at r²SCAN's lattice constant (a = 5.444 Å), under 16 Å of SiO₂. The oxide is one small network of SiO₄ tetrahedra, of about 2.2 g/cm³ on average, which stands in for the glass but repeats with the cell. The middle of its widest cage is about 2.9 Å from the nearest atom. No bond dangles, and hydrogen closes both outer faces. The cell has six Si atoms that bond both to O and to the semiconductor, with which they are counted. They lie in one plane, and each has one O neighbour. It is from 176 networks that were annealed by switching bonds under a model of springs. Of the denser ones with this bonding, the learned potential PET-MAD picked and annealed four of low energy, and r²SCAN's energies chose among those. A real interface has many local structures, and this is only one. It was relaxed in r²SCAN with its top free, and its outer atoms at both ends are held from then on. Two dozen coolings of 3 ps with PET-MAD, which began at 700 to 1900 K, all returned to it.", "definitions": "The segregation energy is that of the cell with Fe on the lowest site found at the interface, less that with it on the lowest found in one side's interior, both as an interstitial. It is negative where the dopant prefers the interface, which reaches from about 3.6 Å under the boundary to 3.0 Å over it. The boundary is the height at which Si, below, meets SiO₂. The energies in sites count from that lowest site at the interface. Every cell is neutral and has one dopant, so in an interior too the dopants form a sheet. Its carriers can pass to the other side, 1 to 2 nm away, so that reference isn't a bulk crystal's at a set Fermi level. The shift, or potential step, is the rise that the dopant gives to the bands of SiO₂ against those of Si, from the electrostatic potential at each side's deep atoms. Fe was also tried in place of O or Si, with DFT only where the potential put that near the lowest. Sites that replace different atoms are compared at the chemical potentials that the crystals Si and SiO₂ set, which is the oxygen-poor limit, with silica or germania in the quartz form.", "warnings": ["Some of these results are doubtful; see the notes after them."], "dopant_density_in_1e14_per_cm2": 1.59, "segregation_energy_eV": {"from the interior of Si": {"r2SCAN": 0.11, "HSE06": 0.11}, "from the interior of SiO₂": {"r2SCAN": null, "HSE06": null}}, "potential_step_eV": {"r2SCAN": 0.06, "HSE06": 0.07}, "lowest_site_at_the_interface": {"relaxed_in": "r2SCAN", "place": "the interface", "sort": "as an interstitial", "height_over_the_boundary_A": -2.7, "neighbours": "9 Si at 2.29 to 2.75 Å", "moment_muB": {"r2SCAN": 2.0}}, "partition_energy_eV": {"inside SiO₂ less inside Si": {"r2SCAN": null, "HSE06": null}}, "at_a_lower_density_in_r2SCAN": {"dopant_density_in_1e14_per_cm2": 0.8, "segregation_energy_eV": {"from the interior of Si": 0.13, "from the interior of SiO₂": null}, "potential_step_eV": 0.03, "neighbours_at_the_interface": "9 Si at 2.29 to 2.76 Å"}, "sites": [{"relaxed_in": "r2SCAN", "place": "the interior of Si", "sort": "as an interstitial", "height_over_the_boundary_A": -14.1, "neighbours": "10 Si at 2.39 to 2.73 Å", "moment_muB": {"r2SCAN": 2.0}, "counts_as_the_interface": false, "energy_eV": {"r2SCAN": -0.11, "HSE06": -0.11}}, {"relaxed_in": "r2SCAN", "place": "the interface", "sort": "as an interstitial", "height_over_the_boundary_A": -2.7, "neighbours": "8 Si at 2.34 to 2.71 Å", "moment_muB": {"r2SCAN": 2.0}, "counts_as_the_interface": true, "energy_eV": {"r2SCAN": 0.1}, "potential_step_eV": {"r2SCAN": 0.0}}, {"relaxed_in": "r2SCAN", "place": "the interface", "sort": "as an interstitial", "height_over_the_boundary_A": -2.7, "neighbours": "9 Si at 2.29 to 2.75 Å", "moment_muB": {"r2SCAN": 2.0}, "counts_as_the_interface": true, "energy_eV": {"r2SCAN": 0.0, "HSE06": 0.0}, "potential_step_eV": {"r2SCAN": 0.06, "HSE06": 0.07}}, {"relaxed_in": "r2SCAN", "place": "the interface", "sort": "as an interstitial", "height_over_the_boundary_A": -2.7, "neighbours": "9 Si at 2.34 to 2.76 Å", "moment_muB": {"r2SCAN": 2.0}, "counts_as_the_interface": true, "energy_eV": {"r2SCAN": 0.07}, "potential_step_eV": {"r2SCAN": 0.02}}, {"relaxed_in": "r2SCAN", "place": "the interface", "sort": "as an interstitial", "height_over_the_boundary_A": -2.6, "neighbours": "8 Si at 2.33 to 2.74 Å", "moment_muB": {"r2SCAN": 2.0}, "counts_as_the_interface": true, "energy_eV": {"r2SCAN": 0.04, "HSE06": 0.05}, "potential_step_eV": {"r2SCAN": -0.05, "HSE06": -0.03}}, {"relaxed_in": "r2SCAN", "place": "the interior of SiO₂", "sort": "in place of O", "height_over_the_boundary_A": 6.2, "neighbours": "2 Si at 2.24 to 2.25 Å", "replaces_atom": 130, "moved_off_that_site_A": 1.3, "moment_muB": {"r2SCAN": 2.0}, "counts_as_the_interface": false, "energy_eV": {"r2SCAN": 2.62}, "raises_the_upper_ends_levels_against_the_lowers_by_eV": {"r2SCAN": -0.39}}, {"relaxed_in": "r2SCAN", "place": "the interior of SiO₂", "sort": "as an interstitial", "height_over_the_boundary_A": 8.7, "neighbours": "2 O at 2.33 to 2.44 Å", "moment_muB": {"r2SCAN": 4.2}, "counts_as_the_interface": false, "energy_eV": {"r2SCAN": 2.85}, "raises_the_upper_ends_levels_against_the_lowers_by_eV": {"r2SCAN": -1.27}}, {"relaxed_in": "r2SCAN", "place": "the interior of SiO₂", "sort": "in place of O", "height_over_the_boundary_A": 8.8, "neighbours": "2 O at 2.07 to 2.18 Å and 2 Si at 2.23 to 2.28 Å", "replaces_atom": 157, "moved_off_that_site_A": 1.2, "largest_move_of_another_atom_A": 0.8, "moment_muB": {"r2SCAN": 2.0}, "counts_as_the_interface": false, "energy_eV": {"r2SCAN": 2.55}, "raises_the_upper_ends_levels_against_the_lowers_by_eV": {"r2SCAN": 0.23}}, {"relaxed_in": "r2SCAN", "place": "the interior of SiO₂", "sort": "as an interstitial", "height_over_the_boundary_A": 9.4, "neighbours": "1 O at 2.16 Å", "moment_muB": {"r2SCAN": 4.2}, "counts_as_the_interface": false, "energy_eV": {"r2SCAN": 2.75}, "raises_the_upper_ends_levels_against_the_lowers_by_eV": {"r2SCAN": -1.09}}], "change_in_an_electrons_potential_energy": {"about": "In r²SCAN, with the dopant on that lowest site: the median over the other atoms in slices of 4 Å, against the deep atoms of Si.", "height_over_the_boundary_A": [-30, -27, -23, -18, -13, -9, -5, -2, 2, 6, 10, 14, 16], "eV": [0.0, 0.0, 0.0, 0.0, 0.0, 0.0, 0.0, -0.05, 0.04, 0.06, 0.05, 0.06, 0.05]}, "why_null": ["For r²SCAN's segregation energy from SiO₂, HSE06's segregation energy from SiO₂, r²SCAN's partition energy, HSE06's partition energy and the lower density's energy from SiO₂: inside SiO₂ the dopant trades charge with Si, so that its energy there is largely that of charging the slab, and depends on its depth."], "structures": {"about": "Cartesian positions in Å, both relaxed in r²SCAN. The doped one has the lowest site at the interface, and began from PET-MAD's relaxed structure. Atoms count from 1.", "cell": [[6.668, 0.0, 0.0], [0.0, 9.4299, 0.0], [0.0, 0.0, 60.9829]], "boundary_z": 37.24, "held_atoms": [91, 92, 93, 94, 95, 96, 97, 98, 99, 100, 101, 102, 104, 106, 117, 118, 125, 126, 127, 128, 137, 143, 154, 155, 166], "clean": ["Si 4.571 6.279 36.645", "Si 4.229 8.581 36.469", "Si 6.435 0.035 36.541", "Si 2.240 3.144 36.678", "Si 2.342 5.548 36.614", "Si 6.650 2.376 36.576", "Si 3.304 2.419 34.663", "Si 5.580 3.126 34.613", "Si 3.209 0.052 34.579", "Si 1.186 6.282 34.656", "Si 5.652 5.469 34.716", "Si 0.985 8.660 34.629", "Si 2.216 3.166 32.716", "Si 4.475 6.299 32.797", "Si 4.385 8.659 32.703", "Si 2.254 5.518 32.715", "Si 6.608 0.000 32.681", "Si 0.001 2.353 32.690", "Si 5.564 5.518 30.839", "Si 5.549 3.158 30.787", "Si 1.079 8.649 30.774", "Si 1.122 6.297 30.797", "Si 3.300 0.005 30.772", "Si 3.328 2.365 30.798", "Si 4.448 6.295 28.897", "Si 4.425 8.651 28.858", "Si 6.644 0.012 28.855", "Si 2.217 3.151 28.871", "Si 2.225 5.507 28.873", "Si 6.659 2.371 28.864", "Si 3.327 2.365 26.945", "Si 5.549 3.153 26.941", "Si 3.319 0.007 26.935", "Si 1.109 6.295 26.949", "Si 5.553 5.510 26.962", "Si 1.097 8.653 26.938", "Si 2.216 3.151 25.020", "Si 4.441 6.294 25.031", "Si 4.435 8.651 25.015", "Si 2.218 5.509 25.023", "Si 6.657 0.008 25.014", "Si 6.661 2.366 25.018", "Si 5.551 5.508 23.102", "Si 5.550 3.151 23.094", "Si 1.103 8.651 23.092", "Si 1.106 6.293 23.097", "Si 3.326 0.007 23.091", "Si 3.328 2.364 23.095", "Si 4.440 6.293 21.175", "Si 4.439 8.650 21.168", "Si 6.661 0.006 21.167", "Si 2.217 3.149 21.170", "Si 2.217 5.507 21.172", "Si 6.662 2.364 21.169", "Si 3.329 2.363 19.245", "Si 5.552 3.149 19.244", "Si 3.329 0.005 19.243", "Si 1.107 6.292 19.246", "Si 5.552 5.506 19.248", "Si 1.106 8.649 19.244", "Si 2.219 3.148 17.320", "Si 4.442 6.291 17.322", "Si 4.441 8.648 17.319", "Si 2.219 5.505 17.321", "Si 6.664 0.004 17.319", "Si 6.664 2.362 17.320", "Si 5.553 5.504 15.397", "Si 5.554 3.147 15.395", "Si 1.108 8.648 15.395", "Si 1.108 6.290 15.396", "Si 3.331 0.003 15.394", "Si 3.331 2.361 15.396", "Si 4.443 6.289 13.471", "Si 4.443 8.647 13.470", "Si 6.666 0.003 13.470", "Si 2.220 3.146 13.470", "Si 2.220 5.503 13.471", "Si 6.666 2.360 13.471", "Si 3.333 2.359 11.547", "Si 5.555 3.145 11.547", "Si 3.332 0.002 11.546", "Si 1.109 6.289 11.547", "Si 5.555 5.502 11.547", "Si 1.110 8.646 11.547", "Si 2.221 3.145 9.626", "Si 4.443 6.288 9.626", "Si 4.446 8.644 9.626", "Si 2.223 5.501 9.627", "Si 6.666 0.002 9.626", "Si 0.001 2.357 9.626", "Si 5.557 5.501 7.713", "Si 5.557 3.143 7.713", "Si 1.111 8.644 7.713", "Si 1.111 6.287 7.713", "Si 3.334 0.000 7.713", "Si 3.334 2.357 7.713", "H 4.857 5.996 6.500", "H 6.257 2.648 6.500", "H 0.411 9.139 6.500", "H 1.811 5.792 6.500", "H 4.034 8.935 6.500", "H 2.634 2.852 6.500", "Si 4.274 1.048 41.180", "Si 6.272 7.637 53.025", "Si 4.802 2.743 46.006", "Si 1.332 0.347 51.787", "Si 0.425 6.705 47.900", "Si 3.953 4.402 43.784", "Si 2.494 8.519 49.244", "Si 0.577 8.476 45.537", "Si 4.828 5.593 39.703", "Si 6.190 1.071 43.746", "Si 1.871 2.492 42.396", "Si 2.249 1.293 47.078", "Si 6.578 4.804 42.022", "Si 1.967 6.720 43.481", "Si 3.644 4.397 51.388", "Si 1.376 5.058 53.202", "Si 4.918 6.892 50.216", "Si 0.308 3.654 47.938", "Si 3.022 7.815 40.930", "Si 0.970 3.230 50.886", "Si 4.476 2.793 38.754", "Si 1.809 8.033 38.304", "H 2.606 0.671 52.447", "H 4.770 3.609 51.876", "H 1.354 4.396 54.510", "H 5.333 7.725 54.144", "O 3.150 8.764 37.726", "O 1.012 1.420 43.235", "O 1.479 2.662 47.446", "O 5.158 1.238 42.516", "O 6.112 6.730 49.164", "O 3.151 2.434 37.880", "O 2.795 1.695 41.339", "O 1.851 7.340 48.343", "O 2.905 5.140 52.645", "O 1.627 7.459 44.861", "O 4.143 4.142 39.559", "O 6.168 5.502 40.614", "O 6.495 7.634 46.705", "O 0.851 3.527 41.676", "O 5.483 7.236 51.678", "O 4.911 1.679 39.835", "O 5.569 3.108 47.370", "O 1.568 8.754 50.550", "O 3.301 5.856 43.693", "O 0.481 8.817 37.865", "O 3.603 1.708 46.306", "O 6.211 9.009 44.397", "O 5.806 2.084 44.934", "O 5.246 4.325 42.812", "O 2.604 0.478 48.426", "O 0.521 4.199 52.108", "O 0.326 9.074 52.838", "O 2.570 3.403 50.676", "O 1.343 0.333 46.149", "O 1.835 8.144 39.901", "O 2.863 3.289 43.377", "O 5.754 3.048 37.795", "O 0.614 5.165 47.426", "O 4.194 8.904 40.903", "O 3.713 6.426 40.514", "O 0.188 3.654 49.548", "O 2.327 7.825 42.374", "O 0.743 6.530 53.349", "O 4.311 4.130 45.334", "O 1.723 6.467 37.855", "O 0.627 1.699 51.241", "O 3.970 8.090 49.709", "O 5.160 6.146 38.209", "O 4.092 5.506 50.300", "O 0.724 5.819 42.975"], "doped": ["Si 4.634 6.263 36.670", "Si 4.291 8.570 36.452", "Si 6.486 0.038 36.493", "Si 2.264 3.160 36.636", "Si 2.404 5.557 36.562", "Si 6.670 2.384 36.538", "Si 3.328 2.429 34.626", "Si 5.595 3.138 34.577", "Si 3.251 0.056 34.540", "Si 1.158 6.271 34.585", "Si 5.615 5.484 34.721", "Si 1.016 8.663 34.579", "Si 2.236 3.164 32.677", "Si 4.493 6.300 32.670", "Si 4.418 8.674 32.644", "Si 2.257 5.511 32.646", "Si 6.639 0.008 32.641", "Si 0.019 2.361 32.652", "Si 5.600 5.500 30.753", "Si 5.565 3.144 30.741", "Si 1.093 8.660 30.726", "Si 1.141 6.310 30.739", "Si 3.311 0.015 30.726", "Si 3.338 2.370 30.750", "Si 4.453 6.302 28.840", "Si 4.437 8.659 28.813", "Si 6.659 0.013 28.805", "Si 2.229 3.157 28.823", "Si 2.232 5.513 28.814", "Si 6.674 2.370 28.812", "Si 3.337 2.369 26.896", "Si 5.560 3.157 26.891", "Si 3.332 0.011 26.886", "Si 1.119 6.299 26.891", "Si 5.564 5.514 26.908", "Si 1.109 8.656 26.886", "Si 2.227 3.155 24.969", "Si 4.450 6.299 24.978", "Si 4.445 8.656 24.964", "Si 2.227 5.513 24.967", "Si 6.668 0.013 24.962", "Si 6.671 2.371 24.966", "Si 5.561 5.513 23.049", "Si 5.561 3.156 23.042", "Si 1.113 8.656 23.039", "Si 1.116 6.299 23.042", "Si 3.336 0.012 23.039", "Si 3.337 2.369 23.043", "Si 4.450 6.298 21.121", "Si 4.448 8.656 21.115", "Si 6.671 0.012 21.114", "Si 2.227 3.155 21.117", "Si 2.226 5.512 21.117", "Si 6.671 2.369 21.116", "Si 3.337 2.368 19.192", "Si 5.561 3.154 19.191", "Si 3.337 0.010 19.190", "Si 1.116 6.297 19.191", "Si 5.560 5.512 19.194", "Si 1.114 8.655 19.190", "Si 2.226 3.152 17.266", "Si 4.449 6.296 17.267", "Si 4.448 8.653 17.265", "Si 2.226 5.510 17.266", "Si 6.671 0.009 17.265", "Si 6.671 2.367 17.266", "Si 5.559 5.508 15.342", "Si 5.560 3.151 15.340", "Si 1.113 8.651 15.340", "Si 1.114 6.294 15.340", "Si 3.337 0.007 15.340", "Si 3.336 2.365 15.341", "Si 4.448 6.292 13.416", "Si 4.447 8.649 13.415", "Si 6.670 0.005 13.415", "Si 2.225 3.149 13.415", "Si 2.224 5.506 13.415", "Si 6.670 2.363 13.415", "Si 3.336 2.361 11.492", "Si 5.558 3.147 11.491", "Si 3.335 0.004 11.491", "Si 1.112 6.290 11.491", "Si 5.558 5.504 11.492", "Si 1.113 8.647 11.491", "Si 2.223 3.146 9.570", "Si 4.445 6.289 9.570", "Si 4.447 8.645 9.570", "Si 2.224 5.502 9.570", "Si 6.668 0.003 9.570", "Si 0.002 2.359 9.570", "Si 5.557 5.501 7.656", "Si 5.557 3.143 7.656", "Si 1.111 8.644 7.656", "Si 1.111 6.287 7.656", "Si 3.334 0.000 7.656", "Si 3.334 2.357 7.656", "H 4.857 5.996 6.443", "H 6.257 2.648 6.443", "H 0.411 9.139 6.443", "H 1.811 5.792 6.443", "H 4.034 8.935 6.443", "H 2.634 2.852 6.443", "Si 4.279 1.032 41.166", "Si 6.272 7.637 53.025", "Si 4.803 2.736 46.002", "Si 1.332 0.347 51.787", "Si 0.423 6.705 47.896", "Si 3.959 4.405 43.793", "Si 2.491 8.517 49.245", "Si 0.582 8.482 45.533", "Si 4.854 5.590 39.733", "Si 6.198 1.069 43.733", "Si 1.883 2.490 42.399", "Si 2.252 1.294 47.081", "Si 6.590 4.796 42.050", "Si 1.974 6.715 43.490", "Si 3.644 4.397 51.388", "Si 1.376 5.058 53.202", "Si 4.917 6.892 50.215", "Si 0.313 3.652 47.937", "Si 3.018 7.791 40.922", "Si 0.970 3.230 50.885", "Si 4.497 2.784 38.736", "Si 1.851 8.050 38.258", "H 2.606 0.671 52.447", "H 4.770 3.609 51.876", "H 1.354 4.396 54.510", "H 5.333 7.725 54.144", "O 3.203 8.772 37.697", "O 1.028 1.420 43.244", "O 1.496 2.669 47.454", "O 5.188 1.234 42.485", "O 6.106 6.736 49.157", "O 3.164 2.470 37.855", "O 2.807 1.691 41.343", "O 1.848 7.338 48.342", "O 2.905 5.140 52.645", "O 1.652 7.482 44.859", "O 4.207 4.124 39.572", "O 6.188 5.522 40.655", "O 6.501 7.629 46.693", "O 0.858 3.521 41.680", "O 5.483 7.236 51.678", "O 4.893 1.638 39.799", "O 5.583 3.091 47.361", "O 1.564 8.753 50.549", "O 3.320 5.867 43.698", "O 0.542 8.872 37.832", "O 3.607 1.698 46.307", "O 6.218 9.008 44.389", "O 5.793 2.082 44.913", "O 5.255 4.313 42.828", "O 2.604 0.475 48.427", "O 0.521 4.199 52.108", "O 0.326 9.074 52.838", "O 2.569 3.404 50.675", "O 1.331 0.344 46.156", "O 1.865 8.124 39.856", "O 2.869 3.296 43.378", "O 5.779 3.021 37.778", "O 0.610 5.164 47.425", "O 4.189 8.882 40.922", "O 3.712 6.394 40.535", "O 0.186 3.653 49.548", "O 2.286 7.797 42.347", "O 0.743 6.530 53.349", "O 4.307 4.128 45.345", "O 1.740 6.501 37.763", "O 0.627 1.699 51.241", "O 3.966 8.089 49.713", "O 5.189 6.174 38.252", "O 4.095 5.505 50.299", "O 0.735 5.786 43.030", "Fe 3.364 7.056 34.515"]}, "notes_on_the_results": {"warnings": ["In r²SCAN a site at the interface is only 0.04 eV over the interface's lowest and gives a shift of −0.05 eV, so the shift hangs on which is taken.", "In r²SCAN Fe lies lower inside Si than on any site that was found at the interface."]}, "run_times": ["r²SCAN relaxation in our DFT code, 57 runs (173 to 346 atoms): 79 to 3,487 s each on 16 vCPUs (AMD EPYC).", "search of the dopant's sites with the learned potential PET-MAD (173 atoms): 657 s on 16 vCPUs (AMD EPYC).", "r²SCAN single point in our DFT code, 12 runs (2 to 346 atoms): 4 to 298 s each on 16 vCPUs (AMD EPYC).", "r²SCAN single point in our DFT code, 10 runs (173 to 347 atoms): 267 to 1,326 s each on 32 vCPUs (AMD EPYC).", "HSE06 single point in our DFT code, 4 runs (173 to 174 atoms): 136 to 223 s each on 32 vCPUs (AMD EPYC).", "HSE06 single point in our DFT code, 3 runs (174 atoms): 346 to 429 s each on 60 vCPUs (Intel Xeon).", "HSE06 single point in our DFT code (173 atoms): 112 s on 16 vCPUs (AMD EPYC).", "r²SCAN relaxation in our DFT code, 2 runs (347 atoms): 580 to 581 s each on 32 vCPUs (AMD EPYC).", "run in our DFT code that needed a larger machine (347 atoms): 477 s on 32 vCPUs (AMD EPYC).", "r²SCAN single point in our DFT code (347 atoms): 418 s on 60 vCPUs (Intel Xeon).", "r²SCAN band edges of a bulk crystal in our DFT code, 2 runs (2 atoms): 4 to 5 s each on 16 vCPUs (AMD EPYC).", "HSE06 band edges of a bulk crystal in our DFT code (2 atoms): 6 s on 16 vCPUs (AMD EPYC)."]}